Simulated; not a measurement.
{"formula": "Ca2Si2O5(OH)2·H2O", "space_group": "Fdd2", "property": "elastic stiffness", "method": {"name": "r²SCAN, from the stresses under strains of about 1% with the atoms relaxed, at 0 K", "program": "dft", "known_error": "In our tests of r²SCAN on semiconductors and insulators without moments, the bulk modulus was typically 6% from the measured one (167 crystals), and the shear modulus 4%, mostly too high (57)."}, "notes": ["The constants are the independent ones, in Voigt's notation, with x along a and y in the plane of a and b.", "The first three moduli are a polycrystal's, as Hill's means of Reuss's and Voigt's bounds, and they give the sound speeds and the Debye temperature. The hydrostatic bulk modulus is a single crystal's, in the limit of zero pressure. The minimum conductivity is Cahill's estimate of what vibrations alone would carry in the same solid fully disordered, at high temperature, and isn't the crystal's.", "An elastically stable crystal can still have unstable vibrations.", "The remaining notes are on the crystal's structure and ground state.", "The gap in r²SCAN is typically 20 to 30% too narrow, by our tests."], "values": {"bulk_modulus_GPa": 65.0, "shear_modulus_GPa": 44.0, "young_modulus_GPa": 108, "poisson_ratio": 0.22, "elastically_stable": true, "elastic_constants_GPa": {"C11": 107, "C12": 22.0, "C13": 35.9, "C22": 125, "C23": 58.9, "C33": 130, "C44": 46.0, "C55": 47.8, "C66": 47.4}, "density_g_per_cm3": 2.72, "hydrostatic_bulk_modulus_GPa": 63.8, "bulk_modulus_bounds_GPa": [63.8, 66.2], "shear_modulus_bounds_GPa": [43.4, 44.6], "universal_anisotropy_index": 0.18, "bulk_over_shear_modulus": 1.48, "young_moduli_along_x_y_z_GPa": [96.6, 98.5, 96.0], "linear_compressibilities_along_x_y_z_per_TPa": [7.17, 5.12, 3.39], "longitudinal_sound_speed_km_per_s": 6.75, "transverse_sound_speed_km_per_s": 4.02, "mean_sound_speed_km_per_s": 4.45, "debye_temperature_K": 610, "minimum_lattice_thermal_conductivity_W_per_m_K": 1.7}, "measured": ["Measured: density 2.69 g/cm³ (suolunite, calculated from X-ray cell).", "Measured: density 2.683 g/cm³ (suolunite)."], "structure": {"cell": {"a": 11.066, "b": 19.787, "c": 5.991}, "sites": [["Ca", "16b", 0.0895, 0.1743, 0], ["H", "16b", -0.0021, 0.1826, 0.4824], ["H", "16b", 0.047, 0.0294, 0.075], ["Si", "16b", 0.09, 0.0662, 0.4975], ["O", "8a", 0, 0, 0.4988], ["O", "8a", 0, 0, 0.9733], ["O", "16b", 0.0331, 0.124, 0.653], ["O", "16b", 0.0334, 0.2859, 0.8621], ["O", "16b", 0.1217, 0.0877, 0.2476]], "relaxed_in": "r²SCAN", "starting_structure": "a measured one from the Crystallography Open Database"}, "ground_state": {"method": "r²SCAN", "program": "dft", "energy_above_hull_meV_per_atom": 0, "magnetic_order": "none"}, "run_times": {"this_property": ["r²SCAN relaxation in a fixed cell for the elastic constants, 7 runs (32 atoms, 75 k-points): from 82 s (6 steps) to 3.3 min (7 steps) on 4 vCPUs, summing to 12 min."]}}